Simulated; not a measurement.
{"formula": "BaCuSe2", "space_group": "P4/nmm", "property": "relaxed structure and formation energy", "method": {"name": "r²SCAN+rVV10", "program": "dft", "known_error": "On compounds with a large volume per atom in our tests, it missed measured formation enthalpies by 0.06 eV per atom and volumes by 1.7% on average. Its competing phases and elements may have used one too. Put on one zero, their energies agreed within 0.13 meV per atom in nine of ten, but about one magnetic run in fifty ended in another state."}, "notes": ["A learned potential took the relaxation's first steps, and DFT finished it. No distortion of lower symmetry was looked for, except any that an order of spins or orbitals brings, so the crystal may be unstable against one.", "The hull is built from a list of measured and predicted phases of these elements, in the same method. Most of those were relaxed by a learned potential and then loosely by DFT, which in a few left the potential's cell as it was.", "In our tests the cohesive energies of 22 transition metals missed by 0.4 eV per atom on average, and a compound carries its elements' errors in proportion.", "The states at the Fermi level are averaged over about 0.1 eV.", "A label such as Se1 counts that element's sites, in the structure's order.", "The formation energy is relative to bcc Ba, fcc Cu and trigonal Se.", "Our list of phases has no other structure of this formula, so none was compared."], "structure": {"origin_choice": 2, "cell": {"a": 4.616, "c": 9.422}, "sites": [["Ba", "2c", 0.25, 0.25, 0.2998], ["Cu", "2c", 0.25, 0.25, 0.8977], ["Se", "2a", 0.75, 0.25, 0], ["Se", "2c", 0.25, 0.25, 0.6437]], "relaxed_in": "r²SCAN+rVV10", "before_relaxation": {"source": "a calculated one, made by putting other elements into a structure from the Materials Project or the Crystallography Open Database and relaxing it with the learned potential PET-OMat", "space_group": "P4/nmm", "origin_choice": 2, "cell": {"a": 4.649, "c": 9.675}, "sites": [["Ba", "2c", 0.25, 0.25, 0.3034], ["Cu", "2c", 0.25, 0.25, 0.895], ["Se", "2a", 0.75, 0.25, 0], ["Se", "2c", 0.25, 0.25, 0.6443]]}}, "values": {"formation_energy_eV_per_atom": -1.32, "energy_above_hull_meV_per_atom": 0, "cohesive_energy_eV_per_atom": 4.26, "band_gap_eV": 0.0, "states_at_fermi_level_per_eV_per_atom": 0.33, "unenhanced_sommerfeld_coefficient_mJ_per_K2_per_mol_of_atoms": 0.77, "density_g_per_cm3": 5.94, "volume_Å3_per_atom": 25.1, "magnetic_order": "none", "dimensions_of_bonding": 3, "is_polar": false, "nearest_neighbours_Å": {"Cu–Se": 2.39, "Ba–Se": 3.24}, "neighbours": {"Ba": "9 Se (1 at 3.24, 4 at 3.31 and 4 at 3.65 Å)", "Cu": "5 Se (1 at 2.39 and 4 at 2.50 Å) [CuSe₅ square pyramid]", "Se1": "4 Cu at 2.50 Å and 4 Ba at 3.65 Å", "Se2": "1 Cu at 2.39 Å and 5 Ba (1 at 3.24 and 4 at 3.31 Å)"}, "shortest_distances_of_other_pairs_Å": {"Ba–Cu": 3.76, "Cu–Cu": 3.79}, "lowest_mixture_of_other_formulas": [{"formula": "BaSe", "space_group": "Fm-3m", "share_of_atoms": 0.5, "formation_energy_eV_per_atom": -2.395, "structure_is_from": "the Materials Project"}, {"formula": "CuSe", "space_group": "P-3m1", "share_of_atoms": 0.5, "formation_energy_eV_per_atom": -0.189, "structure_is_from": "our own calculations"}], "energy_above_that_mixture_meV_per_atom": -28}, "notes_on_the_results": {"notes": ["Through its 9 Se, Ba shares faces with 4 Ba and 5 Cu, edges with 8 Ba, and corners with 4 Ba and 5 Cu. Through its 5 Se, Cu shares faces with 5 Ba, edges with 4 Cu, and corners with 5 Ba and 4 Cu (Cu–Se–Cu 135°).", "The relaxed crystal is itself among the listed phases, one built by analogy with a form of BaCuS₂.", "No lower state came from starting with parallel or opposed spins."]}, "run_times": {"relaxation_and_ground_state": ["r²SCAN+rVV10 single point, 8 runs (8 atoms): from 9 s (196 k-points, light settings) to 27 s (192 k-points, spin-polarised, light settings) on 4 vCPUs (AMD EPYC), summing to 2.1 min.", "r²SCAN+rVV10 single point, 4 runs (16 atoms, spin-polarised, light settings): from 10 s (98 k-points) to 23 s (96 k-points) on 16 vCPUs (AMD EPYC), summing to 56 s.", "r²SCAN+rVV10 relaxation (8 atoms, 192 k-points, 5 steps): 11 s on 16 vCPUs (AMD EPYC).", "r²SCAN+rVV10 single point with band energies (8 atoms, 216 k-points, bands at 121 k-points): 12 s on 16 vCPUs (AMD EPYC).", "Together these used 30 vCPU-minutes."]}}